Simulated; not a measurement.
{"formula": "K2CuVSe4", "space_group": "Fddd", "property": "Bader charges", "method": {"name": "r²SCAN+rVV10, with Bader's analysis of the density", "program": "our DFT code", "known_error": "In our tests on over 100 crystals, our DFT code's and VASP's mean charges of an element differed by 0.01 e in the median, and by about 0.3 e at most, in perchlorates, where our DFT code's match a calculation with all the electrons."}, "notes": ["A Bader charge is not an oxidation state: in a salt it's usually smaller, and in an alloy it also counts how the atoms share the space.", "Our own script averages the atoms' charges, and gives any maximum of the density on a bond between two like atoms of a non-metal or metalloid to those atoms.", "The remaining notes are on the crystal's structure and ground state.", "r²SCAN+rVV10 puts Cu's and Ag's filled d levels too high, so such a compound's gap is typically 0.6 to 1.1 eV too narrow, and can close."], "values": {"mean_charges_e": {"K": 0.83, "Cu": 0.38, "V": 1.4, "Se": -0.86}, "mean_basin_volumes_Å3": {"K": 21.7, "Cu": 14.6, "V": 10.6, "Se": 36.3}}, "structure": {"origin_choice": 2, "cell": {"a": 5.588, "b": 13.163, "c": 23.234}, "sites": [["K", "16g", 0.125, 0.125, 0.4444], ["Cu", "8a", 0.125, 0.125, 0.125], ["V", "8b", 0.125, 0.125, 0.625], ["Se", "32h", 0.109, 0.2736, 0.9322]], "relaxed_in": "r²SCAN+rVV10", "starting_structure": "a measured one from the Crystallography Open Database"}, "ground_state": {"method": "r²SCAN+rVV10", "program": "our DFT code", "energy_above_hull_meV_per_atom": 0, "magnetic_order": "none"}, "run_times": {"this_property": ["Our DFT code, r²SCAN+rVV10 single point with Bader charges (16 atoms, 120 k-points): 19 s on 16 vCPUs (AMD EPYC)."]}}